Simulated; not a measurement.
{"material": "amorphous SiO₂/largely crystalline HfO₂ with an oxide layer of 75% C and 25% Al", "family": "dipole layers between amorphous silica and largely crystalline hafnia", "design": {"dopant": "C", "codopant": "Al", "share": 25}, "added_cations_1e14_per_cm2": {"Al": 1.81, "C": 5.44}, "method": "Learned potentials made this structure. NEP89 quenched the two films, and PET-MAD relaxed them, and then, with every mass set to 25 u, melted the middle of the stack at 5000 K, held it at 3200 K for 4.5 ps, cooled it to 1400 K in 9 ps and then to 100 K, and relaxed it. r²SCAN at 500 eV (PAW, Γ point, dipole correction) then relaxed it for up to 12 steps, towards 0.12 eV/Å. Atoms tagged 0 stayed where the potentials put them, and those tagged 2 moved as one body. The undoped stacks' and crystalline oxides' values were calculated beforehand in the DFT code, with the same PAW files. A threshold shift is the vacuum step of a blank, which is the same stack with a layer of HfO₂, less this stack's. In trials with C alone, no chain of bonds joined the silica to the hafnia in 12 of 16 cells. The shift of such a cell is that of two separate faces with the oxide between them, and not of a bonded gate stack. About half of the carbon was free CO₂.", "check_against_measurements": "This method missed its check: for six elements, differences between mean shifts were 0.32 V off, where 0.25 was allowed and predicting no change gives 0.44. That supports a large change's direction, and not its size. The other quantities are unchecked. Measured with Al alone, in other stacks: +40 mV for each 10¹⁴/cm² (Suarez-Segovia et al., IEEE Electron Device Letters), and +0.12 V for 0.56 nm of its oxide (Zheng et al., IEEE Transactions on Electron Devices, 2022). No measured shift was compared for C.", "limits": "There is no silicon channel, gate metal or fixed charge, and the layer was put at the interface by hand. The potentials have no explicit long-range electrostatics. PET-MAD's energies favour large dipoles more than r²SCAN's do, so it probably exaggerates differences between layers. The slab's free faces can set its gap. The melt's height is fixed by an assumed volume for each oxide, which the added thickness mostly repeats.", "note": "This is one small glass. Its step scatters from glass to glass by 0.6 to 1.2 V, depending on the layer, so only the mean of many is a prediction. A state's shares are as the DFT code divides it among the atoms, and another division would give other shares.", "zero_of_the_shifts": "The blank only adds HfO₂ to HfO₂, which should shift nothing, yet its vacuum step lies 0.26 ± 0.05 V from that of the stack with no layer, for an unknown cause. So the zero of these shifts is unsure by about that much, and those from the blank were mostly more negative than the measured ones.", "threshold_shift_of_all_cells_V": {"mean": -0.354, "standard_error": 0.119, "cells": 121, "mean_from_the_stack_with_no_layer": -0.088}, "r2SCAN": {"vacuum_step_hafnia_less_silica_eV": 3.491, "slab_gap_eV": 0.483, "highest_filled_state_shares": {"O": 0.95, "Si": 0.0, "Hf": 0.05, "C": 0.0, "Al": 0.0}, "lowest_empty_state_shares": {"O": 0.69, "Si": 0.28, "Hf": 0.0, "C": 0.03, "Al": 0.01}, "threshold_shift_V": -5.316, "largest_force_left_eV_per_angstrom": 0.713, "dopants": {"Al": {"effective_coordination_number": 3.84, "oxygen_bond_angstrom": 1.774, "share_of_its_oxygens_on_Si": 0.75, "share_of_its_oxygens_on_Hf": 0.12}, "C": {"effective_coordination_number": 2.16, "oxygen_bond_angstrom": 1.183, "share_of_its_oxygens_on_Si": 0.0, "share_of_its_oxygens_on_Hf": 0.23}}, "Si_O_Si_bridges": 45, "oxygens_on_one_Si": 5, "O_O_bonds": 0}, "structure_from_the_learned_potentials": {"cell_angstrom": [10.5, 10.5, 30.0], "elements": "O Si O O O O O O Si Si O O O Si O O O Si O O Si O O O Si Si O Si Si Si Si O O O O O O Si Si O Si O Si O O O O O Si Si O O O Si O O O Si O O Si O Si O O Si Si O O O O O Hf O O O Hf O O O O O O O O O Hf O Hf O O O O O O O Hf O O O O O Hf O Hf O O O Hf O Hf Hf Hf O O O Hf O Hf Hf O O O Hf Hf O Hf O Hf O O Hf O O O Hf O Hf Hf Hf O Hf O O O C O C O O O O C C Al Al O C O O C O O O O O O", "tags": "11000011000111110101000110110001100010001001010111000100100101010110100021211122221122221212212211122111121222221212111121122122212211111212211111111111111111111111111", "positions_angstrom": [[9.04, 1.603, 11.197], [0.752, 1.183, 9.346], [7.84, 9.416, 5.78], [8.157, 5.403, 7.57], [1.144, 0.239, 6.027], [3.814, 4.537, 5.768], [6.727, 8.927, 10.437], [6.73, 1.004, 9.991], [5.002, 1.686, 6.302], [2.759, 5.348, 6.73], [5.724, 2.92, 5.557], [7.598, 5.38, 11.788], [4.506, 10.229, 10.281], [4.207, 10.383, 11.881], [5.813, 7.139, 12.209], [5.047, 4.677, 12.408], [7.448, 3.324, 9.078], [9.178, 5.225, 11.504], [1.737, 1.59, 8.149], [2.749, 10.075, 12.456], [8.158, 5.497, 5.942], [0.932, 2.723, 5.829], [3.029, 6.828, 6.149], [9.304, 4.981, 9.916], [9.619, 8.204, 11.834], [9.995, 9.21, 8.833], [9.661, 8.572, 10.266], [10.344, 2.449, 11.638], [6.322, 9.556, 6.346], [4.019, 7.942, 6.764], [8.679, 4.283, 8.62], [5.508, 5.718, 10.034], [9.923, 6.602, 11.991], [1.177, 5.092, 6.629], [6.14, 9.698, 7.964], [0.122, 8.522, 5.784], [0.685, 1.397, 12.592], [4.744, 5.787, 8.626], [5.435, 4.437, 6.011], [9.903, 0.354, 8.882], [6.002, 5.66, 11.597], [5.652, 0.36, 5.686], [0.051, 3.935, 6.407], [6.798, 2.836, 11.89], [9.838, 3.474, 7.802], [4.87, 2.923, 10.133], [8.956, 8.503, 7.82], [1.379, 0.106, 10.417], [1.211, 10.436, 12.022], [6.071, 2.48, 9.194], [4.578, 7.365, 8.201], [5.369, 8.294, 5.932], [9.338, 4.465, 5.453], [6.599, 8.499, 12.003], [8.583, 6.984, 5.542], [2.973, 9.179, 6.674], [0.597, 2.558, 10.211], [1.333, 9.26, 6.631], [5.412, 1.902, 7.848], [4.704, 1.313, 12.582], [9.041, 8.372, 6.198], [5.396, 9.497, 12.702], [1.845, 1.586, 6.529], [8.135, 8.438, 12.505], [5.596, 4.886, 7.573], [7.52, 1.482, 11.583], [5.974, 10.016, 9.535], [3.397, 1.702, 6.12], [0.238, 9.209, 12.487], [3.217, 5.222, 8.313], [0.969, 8.95, 8.187], [6.674, 5.241, 5.312], [6.469, 7.728, 24.261], [2.775, 7.428, 10.696], [10.426, 5.989, 24.635], [1.901, 1.064, 15.635], [8.382, 9.567, 19.163], [3.988, 9.277, 20.976], [2.368, 9.485, 24.682], [5.172, 9.477, 24.631], [2.686, 4.23, 22.858], [10.467, 4.241, 22.671], [4.112, 7.542, 18.995], [9.353, 2.483, 21.005], [2.368, 5.98, 24.676], [7.942, 0.731, 22.87], [6.468, 0.728, 24.258], [7.614, 9.482, 24.688], [2.798, 2.675, 19.457], [10.473, 0.732, 22.674], [9.537, 0.776, 19.062], [10.418, 2.493, 24.625], [2.692, 0.73, 22.867], [5.762, 0.264, 15.444], [5.223, 7.722, 22.673], [7.945, 7.735, 22.877], [2.812, 5.959, 19.412], [6.696, 2.558, 20.785], [1.596, 4.266, 19.007], [5.215, 4.227, 22.665], [2.362, 2.484, 24.677], [2.011, 0.788, 19.186], [0.349, 0.78, 20.592], [1.334, 5.985, 20.841], [7.995, 2.45, 19.392], [10.475, 7.746, 22.682], [1.041, 6.431, 9.527], [7.939, 4.236, 22.865], [3.806, 5.979, 23.148], [7.609, 2.482, 24.676], [9.057, 5.985, 23.161], [1.218, 4.234, 24.254], [8.135, 5.782, 19.179], [5.221, 0.724, 22.67], [1.62, 7.686, 18.98], [5.171, 5.973, 24.627], [0.187, 7.693, 20.547], [9.214, 9.487, 21.004], [5.872, 10.083, 17.3], [0.175, 4.241, 20.564], [5.167, 2.48, 24.624], [5.911, 8.015, 16.657], [6.587, 6.075, 20.426], [1.224, 7.735, 24.265], [1.219, 0.734, 24.259], [4.051, 5.969, 21.036], [3.808, 9.481, 23.153], [7.614, 5.978, 24.686], [9.052, 2.485, 23.151], [6.9, 4.12, 18.829], [10.424, 9.493, 24.645], [3.802, 2.481, 23.147], [5.808, 2.901, 14.644], [9.355, 4.153, 19.013], [2.857, 3.316, 12.416], [2.851, 9.334, 19.353], [1.349, 2.561, 20.87], [6.464, 4.229, 24.253], [5.334, 7.73, 20.552], [9.061, 9.485, 23.165], [2.693, 7.733, 22.87], [5.508, 4.146, 20.484], [4.017, 2.678, 20.977], [9.29, 5.919, 20.963], [2.162, 5.308, 13.382], [6.713, 3.584, 14.928], [3.197, 6.17, 16.3], [2.521, 1.708, 16.357], [7.107, 0.798, 18.339], [7.534, 6.633, 17.315], [4.103, 4.311, 19.001], [3.148, 2.399, 17.057], [2.535, 4.336, 12.9], [7.109, 7.784, 17.024], [5.037, 3.02, 11.879], [5.923, 0.497, 13.797], [3.654, 7.798, 14.711], [1.908, 6.931, 10.102], [9.94, 3.921, 12.212], [7.371, 0.507, 12.829], [3.44, 6.992, 15.515], [6.533, 8.932, 19.483], [9.245, 7.693, 19.091], [1.244, 9.448, 20.745], [7.614, 4.244, 15.204], [4.071, 10.152, 17.935], [7.85, 8.883, 17.126]]}, "structure_after_r2SCAN": {"cell_angstrom": [10.5, 10.5, 30.0], "elements": "O Si O O O O O O Si Si O O O Si O O O Si O O Si O O O Si Si O Si Si Si Si O O O O O O Si Si O Si O Si O O O O O Si Si O O O Si O O O Si O O Si O Si O O Si Si O O O O O Hf O O O Hf O O O O O O O O O Hf O Hf O O O O O O O Hf O O O O O Hf O Hf O O O Hf O Hf Hf Hf O O O Hf O Hf Hf O O O Hf Hf O Hf O Hf O O Hf O O O Hf O Hf Hf Hf O Hf O O O C O C O O O O C C Al Al O C O O C O O O O O O", "tags": "11000011000111110101000110110001100010001001010111000100100101010110100021211122221122221212212211122111121222221212111121122122212211111212211111111111111111111111111", "positions_angstrom": [[9.027, 1.601, 11.17], [0.752, 1.182, 9.358], [7.84, 9.416, 5.78], [8.157, 5.403, 7.57], [1.144, 0.239, 6.027], [3.814, 4.537, 5.768], [6.71, 8.889, 10.391], [6.727, 0.989, 9.958], [5.002, 1.686, 6.302], [2.759, 5.348, 6.73], [5.724, 2.92, 5.557], [7.592, 5.338, 11.749], [4.478, 10.246, 10.222], [4.211, 10.378, 11.849], [5.842, 7.122, 12.204], [5.032, 4.654, 12.381], [7.448, 3.324, 9.078], [9.173, 5.23, 11.491], [1.737, 1.59, 8.149], [2.753, 10.087, 12.42], [8.158, 5.497, 5.942], [0.932, 2.723, 5.829], [3.029, 6.828, 6.149], [9.324, 5.006, 9.891], [9.609, 8.21, 11.833], [9.995, 9.21, 8.833], [9.662, 8.56, 10.251], [10.327, 2.444, 11.631], [6.322, 9.556, 6.346], [4.019, 7.942, 6.764], [8.679, 4.283, 8.62], [5.5, 5.717, 10.029], [9.896, 6.606, 11.981], [1.177, 5.092, 6.629], [6.14, 9.698, 7.964], [0.122, 8.522, 5.784], [0.67, 1.405, 12.582], [4.744, 5.787, 8.626], [5.435, 4.437, 6.011], [9.903, 0.354, 8.882], [6.002, 5.649, 11.608], [5.652, 0.36, 5.686], [0.051, 3.935, 6.407], [6.766, 2.832, 11.794], [9.838, 3.474, 7.802], [4.841, 2.937, 10.076], [8.956, 8.503, 7.82], [1.369, 0.113, 10.423], [1.213, 10.44, 12.044], [6.074, 2.472, 9.201], [4.578, 7.365, 8.201], [5.369, 8.294, 5.932], [9.338, 4.465, 5.453], [6.585, 8.504, 11.985], [8.583, 6.984, 5.542], [2.973, 9.179, 6.674], [0.581, 2.563, 10.198], [1.333, 9.26, 6.631], [5.412, 1.902, 7.848], [4.692, 1.333, 12.494], [9.041, 8.372, 6.198], [5.39, 9.496, 12.576], [1.845, 1.586, 6.529], [8.128, 8.465, 12.461], [5.596, 4.886, 7.573], [7.507, 1.476, 11.559], [5.954, 10.001, 9.536], [3.397, 1.702, 6.12], [0.243, 9.203, 12.461], [3.217, 5.222, 8.313], [0.969, 8.95, 8.187], [6.674, 5.241, 5.312], [6.051, 7.08, 23.488], [3.059, 7.435, 10.893], [10.007, 5.342, 23.861], [1.604, -0.209, 15.236], [8.01, 8.927, 18.405], [3.58, 8.624, 20.198], [1.949, 8.838, 23.908], [4.754, 8.829, 23.858], [2.268, 3.582, 22.084], [10.048, 3.593, 21.898], [3.679, 6.928, 18.194], [8.956, 1.823, 20.211], [1.95, 5.332, 23.902], [7.524, 0.083, 22.097], [6.05, 0.081, 23.484], [7.196, 8.834, 23.914], [2.367, 2.024, 18.698], [10.055, 0.085, 21.901], [9.165, 0.103, 18.244], [10.0, 1.845, 23.852], [2.274, 0.083, 22.093], [5.353, -0.094, 15.156], [4.805, 7.075, 21.9], [7.526, 7.088, 22.104], [2.38, 5.303, 18.624], [6.298, 1.974, 20.036], [1.166, 3.615, 18.228], [4.797, 3.579, 21.892], [1.944, 1.837, 23.903], [1.54, 0.141, 18.429], [-0.074, 0.153, 19.836], [0.924, 5.337, 20.062], [7.575, 1.812, 18.648], [10.056, 7.099, 21.908], [1.222, 6.521, 9.811], [7.52, 3.589, 22.091], [3.388, 5.332, 22.375], [7.191, 1.834, 23.903], [8.638, 5.338, 22.388], [0.8, 3.586, 23.481], [7.725, 5.149, 18.395], [4.803, 0.076, 21.897], [1.171, 7.042, 18.201], [4.753, 5.325, 23.853], [-0.238, 7.026, 19.791], [8.772, 8.841, 20.221], [5.397, 9.345, 16.842], [-0.238, 3.596, 19.797], [4.749, 1.833, 23.85], [5.537, 7.413, 15.804], [6.164, 5.424, 19.598], [0.806, 7.088, 23.491], [0.801, 0.086, 23.486], [3.646, 5.33, 20.231], [3.39, 8.833, 22.38], [7.196, 5.33, 23.912], [8.634, 1.838, 22.378], [6.488, 3.448, 17.972], [10.006, 8.846, 23.872], [3.384, 1.833, 22.374], [6.124, 2.437, 14.614], [8.939, 3.526, 18.229], [2.863, 3.288, 12.198], [2.37, 8.689, 18.647], [0.947, 1.928, 20.108], [6.046, 3.582, 23.48], [4.886, 7.057, 19.792], [8.642, 8.838, 22.392], [2.274, 7.085, 22.096], [5.074, 3.506, 19.703], [3.614, 2.033, 20.177], [8.867, 5.274, 20.172], [2.099, 5.33, 13.0], [7.084, 3.053, 14.928], [2.423, 5.524, 16.078], [2.153, 0.616, 15.838], [6.688, 0.118, 17.727], [7.136, 6.003, 16.471], [3.68, 3.656, 18.198], [2.633, 1.603, 16.273], [2.511, 4.331, 12.618], [6.735, 7.176, 16.195], [4.998, 3.016, 11.822], [5.909, 0.635, 13.806], [2.701, 7.522, 14.94], [2.136, 6.983, 10.351], [9.926, 3.919, 12.181], [7.342, 0.509, 12.792], [2.582, 6.55, 15.547], [6.108, 8.235, 18.653], [8.833, 7.033, 18.308], [0.803, 8.795, 20.008], [8.044, 3.633, 15.151], [3.574, 9.603, 17.272], [7.485, 8.248, 16.333]]}, "run_times": ["melt and quench of 2 cells with the learned potential PET-MAD, 64 runs (167 atoms): 2,160 to 5,905 s each on 4 vCPUs (AMD EPYC, Intel Xeon).", "r²SCAN relaxation, 125 runs (167 atoms): 148 to 845 s each on 16 vCPUs (AMD EPYC, Intel Xeon).", "HSE06 single point, 4 runs (167 atoms): 375 to 515 s each on 16 vCPUs (AMD EPYC)."]}